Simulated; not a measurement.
{"formula": "FeGe", "space_group": "P6/mmm", "property": "relaxed structure and formation energy", "method": {"name": "r²SCAN", "program": "dft", "known_error": "On magnetic metals in our tests, it missed measured formation enthalpies by 0.08 eV per atom and volumes by 2% on average. Its competing phases and elements may have used one too. Put on one zero, their energies agreed within 0.13 meV per atom in nine of ten, but about one magnetic run in fifty ended in another state."}, "notes": ["A learned potential took the relaxation's first steps, and DFT finished it. No distortion of lower symmetry was looked for, except any that an order of spins or orbitals brings, so the crystal may be unstable against one.", "The hull is built from a list of measured and predicted phases of these elements, in the same method. Most of those were relaxed by a learned potential and then loosely by DFT, which in a few left the potential's cell as it was.", "In our tests the cohesive energies of 22 transition metals missed by 0.4 eV per atom on average, and a compound carries its elements' errors in proportion.", "The states at the Fermi level are averaged over about 0.1 eV.", "A label such as Ge1 counts that element's sites, in the structure's order.", "The formation energy is relative to ferromagnetic bcc Fe and diamond Ge.", "r²SCAN puts the magnetic metals Cr, Fe and Co too low in energy beside many of their compounds, so one that has been made can seem unstable, most of all where that element is among its competing phases. In our tests, the formation energies of CoSb, Co₂P, Zr₂Co, HfCo₂, FeGe, FeSi and Cr₃Si lay about 0.1 to 0.2 eV per atom above measured ones, but those of Pt's alloys with Cr or Fe (CrPt₃, FePt, FePt₃ and Fe₃Pt) lay about as far below.", "r²SCAN can give a metal moments that are too large, or that the real one lacks, and can choose the wrong order."], "caution": "Some of these results are doubtful; see the notes after them.", "structure": {"cell": {"a": 4.986, "c": 4.087}, "sites": [["Fe", "3f", 0.5, 0, 0], ["Ge", "1a", 0, 0, 0], ["Ge", "2d", "1/3", "2/3", 0.5]], "relaxed_in": "r²SCAN", "before_relaxation": {"source": "a calculated one from the Materials Project", "space_group": "P6/mmm", "cell": {"a": 4.998, "c": 4.116}, "sites": [["Fe", "3f", 0.5, 0, 0], ["Ge", "1a", 0, 0, 0], ["Ge", "2d", "1/3", "2/3", 0.5]]}}, "values": {"formation_energy_eV_per_atom": 0.008, "energy_above_hull_meV_per_atom": 58, "cohesive_energy_eV_per_atom": 4.26, "band_gap_eV": 0.0, "states_at_fermi_level_per_eV_per_atom": 0.64, "unenhanced_sommerfeld_coefficient_mJ_per_K2_per_mol_of_atoms": 1.51, "density_g_per_cm3": 7.27, "volume_Å3_per_atom": 14.67, "magnetic_order": "antiferromagnetic", "kind_of_order_is_decided_in_this_method": false, "net_moment_μB_per_formula_unit": 0.0, "dimensions_of_bonding": 3, "is_polar": false, "nearest_neighbours_Å": {"Fe–Fe": 2.49, "Fe–Ge": 2.49}, "neighbours": {"Fe": "4 Fe at 2.49 Å and 6 Ge (2 at 2.49 and 4 at 2.50 Å)", "Ge1": "6 Fe at 2.49 Å", "Ge2": "6 Fe at 2.50 Å and 3 Ge at 2.88 Å"}, "lowest_mixture_of_other_formulas": [{"formula": "Fe3Ge", "space_group": "Pm-3m", "share_of_atoms": 0.667, "formation_energy_eV_per_atom": -0.075, "structure_is_from": "the Materials Project"}, {"formula": "Ge", "share_of_atoms": 0.333}], "energy_above_that_mixture_meV_per_atom": 58}, "measured": ["The measured magnetic order is antiferromagnetic, in a double cone about c, at 4.2 K, by neutron diffraction, on a single crystal (Bernhard et al., Journal of Physics F: Metal Physics, 1984).", "The measured ordered moment of its Fe atoms is about 1.7 μB (quoted by Shi et al., Communications Physics, 2025).", "The measured Néel temperature is 410.3 K, by neutron diffraction, on a single crystal (Teng et al., arXiv:2203.11467, 2022).", "The measured direction of the moments is mostly along c, in an antiferromagnetic double cone, below 60 K (quoted by Wu et al., arXiv:2309.14314, 2023).", "The measured bulk modulus is 135 GPa, at 80 K, by high-pressure x-ray diffraction, on a single crystal (Korshunov et al., arXiv:2409.04325, 2024).", "The measured slope of the bulk modulus with pressure is 4.7, at 80 K, by high-pressure x-ray diffraction, on a single crystal (Korshunov et al., arXiv:2409.04325, 2024).", "The measured resistivity is 150 μΩ cm, in the basal plane, at 300 K, by a four- or six-probe measurement, on a single crystal (Teng et al., arXiv:2203.11467, 2022).", "A real order can be non-collinear, or repeat over a longer distance than any of the few arrangements that are calculated.", "An ordered moment that is measured by neutrons includes the orbital part, and in an antiferromagnet is lowered by zero-point fluctuations of the spins, while a calculated one is the spin within a sphere.", "Measured on FeGe (P213): Sommerfeld coefficient 5.3 mJ/(K² mol of atoms) (at low temperatures, from the heat capacity, on single crystals).", "Measured: band gap 0 eV (hexagonal kagome (CoSn type), metallic, no gap).", "Measured on FeGe (B20, P213): saturation moment per atom 0.5 μB (bulk, field-saturated helimagnet).", "Measured on FeGe (P213): volume 12.89 Å³/atom (diffraction)."], "notes_on_the_results": {"notes": ["Another structure of this formula, one from the Materials Project in space group C2/m, lies 20 meV per atom above the crystal.", "Another structure of this formula, a measured one (COD 1524803) in space group P2_13, lies 105 meV per atom above the crystal.", "The relaxed crystal is itself among the listed phases, one from the Materials Project, and the Materials Project or the COD lists a sample in its space group.", "The magnetic order is undecided, since the lowest states are too close to rank with confidence."]}, "run_times": {"relaxation_and_ground_state": ["r²SCAN single point, 7 runs: from 6 s (6 atoms, 640 k-points, light settings) to 21 s (6 atoms, 640 k-points, spin-polarised, light settings) on 4 vCPUs (AMD EPYC), summing to 84 s.", "r²SCAN single point, 6 runs (12 atoms, spin-polarised): from 7 s to 14 s (both of those: 320 k-points, light settings) on 16 vCPUs (AMD EPYC), summing to 69 s.", "r²SCAN relaxation, 5 runs (spin-polarised): from 10 s (6 atoms, 576 k-points, 7 steps) to 28 s (12 atoms, 256 k-points, 7 steps) on 16 vCPUs, summing to 93 s.", "r²SCAN single point with band energies (12 atoms, 600 k-points, bands at 125 k-points, spin-polarised): 19 s on 16 vCPUs (AMD EPYC).", "Together these used 54 vCPU-minutes."]}}